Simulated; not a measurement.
{"formula": "Ba3(PO4)2", "space_group": "R-3m", "property": "band gap", "method": {"name": "HSE06, without phonons or spin–orbit coupling, but for the values that name the coupling", "program": "dft"}, "notes": ["HSE06's band edges were sought on its k-mesh, at points where the ground state's bands lie at or near their edges, and where its own levels pointed to a narrower gap. So a place that symmetry doesn't fix is usually taken from those bands, and is only rough.", "Coordinates of k are in the reciprocal axes of the conventional cell."], "values": {"band_gap_eV": 7.0, "gap_type": "indirect", "valence_top_at": "zone-boundary point k = (0, 0, 1.5)", "conduction_bottom_at": "near k = (0.17, 0, 1.47)", "least_direct_gap_eV": 7.03, "least_direct_gap_at": "near k = (0.17, 0, 1.47)", "band_gap_with_spin_orbit_eV": 6.98}, "structure": {"cell": {"a": 5.612, "c": 21.065}, "sites": [["Ba", "3a", 0, 0, 0], ["Ba", "6c", 0, 0, 0.2088], ["P", "6c", 0, 0, 0.4075], ["O", "6c", 0, 0, 0.3345], ["O", "18h", 0.1501, 0.8499, 0.5674]], "relaxed_in": "r²SCAN", "starting_structure": "a measured one from the Crystallography Open Database"}, "ground_state": {"method": "r²SCAN", "program": "dft", "energy_above_hull_meV_per_atom": 0, "band_gap_eV": 5.94, "magnetic_order": "none"}, "notes_on_the_results": {"notes": ["At their nearest, the two edges' k-points lie 0.22 Å⁻¹ apart.", "The gap with spin–orbit coupling is HSE06's, less the 0.02 eV that the coupling takes from the gap in r²SCAN on this structure."], "on_the_method": {"known_error": "In our tests on 19 crystals other than halides to which it gave over 6 eV, HSE06 missed the measured gap, mostly an edge of absorption, by 0.65 eV on average, and was usually too narrow."}}, "run_times": {"this_property": ["HSE06 single point with band energies (13 atoms, 36 k-points, bands at 4 k-points): 29 s on 16 vCPUs (AMD EPYC).", "r²SCAN+SOC single point with band energies (13 atoms, 4×4×4 k-mesh, with a search for the band edges): 45 s on 16 vCPUs (AMD EPYC).", "Together these used 20 vCPU-minutes.", "Of these, the runs added for a study of the band edges with spin–orbit coupling used 12 vCPU-minutes."]}}